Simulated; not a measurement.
{"property": "adsorption energy", "adsorbate": "H", "adsorbate_name": "hydrogen atom", "adsorbate_formula": "H", "surface": "Ru(0001), with a full layer of H in fcc hollows", "series": ["Adsorption of single atoms on Ru(0001), with a full layer of H in fcc hollows, changing the element", "Adsorption of H on Ru(0001), changing how the surface is ended"], "definition": "The energy of the slab with one adsorbate, less those of the relaxed clean slab and the free adsorbate, so that a negative one means binding. It has no zero-point, thermal or spin–orbit term.", "method": "Plane-wave PAW DFT, with a dipole correction and Gaussian smearing of 0.2 eV, extrapolated to none. r²SCAN+rVV10 relaxed the slabs at a cutoff of 570 eV with a shifted 2×2 mesh, and their energies are single points with a shifted 3×3 mesh. rev-vdW-DF2, vdW-DF2 and RPBE each relaxed the lowest structure and its references again, with no search of its own (so a looser form may be lower in it) and with the slab scaled to its own lattice, at 510 eV (570 for vdW-DF2). The free adsorbate is in a box, at Γ with 0.01 eV of smearing. The DFT code's cutoffs are the middle of a smooth edge, and its single points have its search for lower electronic states. The slab's runs have no spin, and that with the adsorbate was tested for a magnetic state.", "slab": "The slab was cut from the bulk crystal, with 4 atomic layers. The lowest 2 are held at the bulk's places. Its cell has 64 Ru and 16 H, and one adsorbate on one side, which is 0.99 per nm².", "search": "The learned potential PET-MAD with D3 and another learned potential proposed poses from 128 starts and 8 further moves. DFT took a few steps in 5 trials, and went on to relax 3. The search didn't look for reactions with the surface or for sites beneath it, which may lie lower. Starts were put in contact, so a barrier may lie between the gas and a structure here.", "known_errors": "This sort of face wasn't checked against measurements. On others r²SCAN+rVV10 mostly bound small adsorbates too strongly, with mean errors of 23% for atoms, radicals and CO on bare metals, 31% for other molecules there and 41% on bare conducting compounds. Against the RPA on its own structures, on Cu, Ru, Mo and TiN, r²SCAN+rVV10 bound molecules more strongly by 0.42 eV on average (44%, in 38 cases), and atoms and radicals by 0.45 eV (12%, in 17). rev-vdW-DF2 did so by 21% and 13%. In 70 random cases, two searches that were at least as thorough as this one differed by over 0.05 eV in five (by up to 1.2 eV, or about 50%), and in a sixth only one of them found a minimum with the molecule whole. So a lower structure is missed in a few per cent or more. In 25 cases, 1.3 to 2 times the area moved the energy by 0.02 eV on average (1%), and 0.19 at most. On ten metallic faces two more held layers moved CO's and O's energies by 0.06 eV on average (2%), and by 0.13 at most.", "adsorption_energy_eV": {"r²SCAN+rVV10": -2.1, "rev-vdW-DF2": -2.15, "vdW-DF2": -1.97, "RPBE": -1.92}, "agreement": "The 4 functionals agree on the sign. They span 0.23 eV, or 11% of r²SCAN+rVV10's value.", "the_same_from_half_of_H2_eV": {"r²SCAN+rVV10": 0.24, "rev-vdW-DF2": 0.28, "vdW-DF2": 0.48, "RPBE": 0.37}, "in_r²SCAN+rVV10": {"geometry": {"about": "A bond here is a distance within 0.4 Å of the sum of two covalent radii, or 0.3 Å with H.", "binding": "It is bonded to 1 Ru of the surface.", "bonds_to_the_surface": {"adsorbate H to surface Ru (which had 3 H among its neighbours)": {"ang": [1.59], "bond_index_ICOBI": [0.61]}}, "height_of_its_lowest_H_over_the_outermost_Ru_ang": 1.72, "largest_move_in_the_slab_but_for_H_ang": {"Ru": 0.14}, "shortest_distance_to_its_periodic_images_ang": 10.79}, "parts_of_the_energy_eV": {"straining_the_slab": 0.14, "joining_the_two_in_those_shapes": -2.24}, "rVV10's_term_within_the_whole_eV": -0.04, "bader_charges_e": {"net_on_the_adsorbate's_atoms": -0.06, "at_its_closest_bonds_before_and_after": {"surface Ru (which had 3 H among its neighbours)": [0.21, 0.24]}}, "work_function_clean_and_covered_eV": [5.08, 5.02], "d_band_centre_of_the_clean_site_from_the_fermi_level_eV": {"Ru": -1.82}, "moments_muB": {"free_adsorbate": 1.0, "clean_slab": 0.0, "slab_with_the_adsorbate": 0.0, "of_which_on_the_adsorbate_by_hirshfeld": 0.0}, "vibrations": {"about": "Harmonic and unscaled. The slab is fixed. Modes against the surface are rough, and those under 100 cm⁻¹ aren't listed.", "adsorbed_per_cm": [2006, 569, 563], "change_of_zero_point_energy_on_adsorption_eV": 0.19}, "other_relaxed_structures": [{"binding": "It is bonded to 3 Ru of the surface, in a hollow with no atom of the next layer beneath it. Within the slab 2 Ru–H bonds opened.", "closest_bonds": ["adsorbate H to surface Ru (which had 3 H among its neighbours), 1.80 Å", "adsorbate H to surface Ru (which had 3 H among its neighbours), 1.87 Å"], "energy_from_the_same_zero_eV": -2.1}, {"binding": "It is bonded to 3 Ru of the surface, in a hollow with an atom of the next layer beneath it. Within the slab 3 Ru–H bonds formed.", "closest_bonds": ["adsorbate H to surface Ru (which had 3 H among its neighbours), 1.90 Å", "adsorbate H to surface Ru (which had 3 H among its neighbours), 1.90 Å"], "energy_from_the_same_zero_eV": -1.91}], "structure": {"about": "In Å, from the slab's nearest atom, with z along the outward normal.", "cell_ang": [[10.788, 0.0, 0.0], [-5.394, 9.343, 0.0], [0.0, 0.0, 24.0]], "adsorbate": ["H 0.00 0.00 1.59"], "nearest_atoms_of_the_slab": ["Ru 0.00 0.00 0.00", "H 1.35 -0.78 0.88", "H -1.36 -0.78 0.88", "H -0.01 1.57 0.88", "H 2.70 1.56 0.90", "H 0.00 -3.11 0.90", "H -2.70 1.56 0.90", "Ru 1.36 -2.35 -0.14", "Ru 2.72 0.00 -0.14", "Ru -1.36 -2.36 -0.14", "Ru -1.36 2.36 -0.14", "Ru -2.72 0.00 -0.14", "Ru 1.36 2.36 -0.14"]}}, "as_the_other_functionals_relaxed_it": {"rev-vdW-DF2": {"lattice_longer_by_percent": 0.5, "bond_from_its_H_to_Ru_ang": 1.61}, "vdW-DF2": {"lattice_longer_by_percent": 3.6, "bond_from_its_H_to_Ru_ang": 1.62}, "RPBE": {"lattice_longer_by_percent": 1.4, "bond_from_its_H_to_Ru_ang": 1.6}}, "orbital_levels_from_the_vacuum_eV": {"about": "An empty level within 1.2 eV of the vacuum is left out.", "r²SCAN+rVV10": {"free_adsorbate": {"highest_filled": -7.98}}}, "runs_below": "They are those on the slab with its adsorbate, and any that ran out of memory. The references' had like inputs, and are left out with their warnings. The first steps were stopped after six on purpose, which the DFT code can call a failure.", "run_times": ["relaxations with a learned potential, and not DFT (81 atoms): 5 s on one shared H100.", "search for poses with the learned potential PET-MAD-S 1.6.0 and D3 (81 atoms): 358 s on 16 vCPUs (AMD EPYC).", "r²SCAN+rVV10 first steps from several poses in the DFT code, 2 runs (81 atoms): 178 to 467 s each on 8 vCPUs (Intel Xeon).", "r²SCAN+rVV10 forces at displaced structures, for vibrations, in the DFT code (81 atoms): 329 s on 8 vCPUs (AMD EPYC).", "r²SCAN+rVV10 single point (81 atoms): 1,410 s on 16 vCPUs (AMD EPYC).", "r²SCAN+rVV10 single point, 2 runs (81 atoms): 349 to 410 s each on 8 vCPUs (AMD EPYC).", "rev-vdW-DF2 relaxation (81 atoms): 92 s on 8 vCPUs (AMD EPYC).", "rev-vdW-DF2 single point (81 atoms): 88 s on 8 vCPUs (AMD EPYC).", "vdW-DF2 relaxation (81 atoms): 139 s on 8 vCPUs (AMD EPYC).", "vdW-DF2 single point (81 atoms): 105 s on 8 vCPUs (AMD EPYC).", "RPBE relaxation (81 atoms): 76 s on 8 vCPUs (AMD EPYC).", "RPBE single point (81 atoms): 100 s on 8 vCPUs (AMD EPYC)."]}